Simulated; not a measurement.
{"formula": "MgRu2O6", "space_group": "P4_2/mnm", "property": "lattice thermal conductivity", "of": {"temperature_K": 600}, "method": {"name": "the phonons' Boltzmann equation with three-phonon, four-phonon and isotope scattering but none by spins, and wave-like tunnelling between branches, on forces from r²SCAN", "program": "The DFT code, phono3py 4.13 and FourPhonon 1.3, with our own scripts for the force constants", "known_error": "In our test of r²SCAN near 300 K on 44 crystals that are bonded in three dimensions, it lay typically 13% above single crystals' measured values and 50% above polycrystals', and one in ten was off by a factor of 2. None of those was a metal or a magnet, or held hydrogen."}, "notes": ["The crystal is taken as perfectly ordered, and any mixing of its elements on one kind of site, as in a solid solution, would usually lower the conductivity, and greatly if their masses differ widely.", "The conductivity is a mean over directions, for the perfect lattice as it is at 0 K, whether or not that survives to this temperature.", "The force constants were fitted to the forces in 66 randomly displaced supercells, without the long-range forces of Born charges, for which the crystal's gap in r²SCAN is too narrow.", "The forces are those of the antiferromagnetic state that was calculated, at 0 K. Heat that the spins carry is left out, and so is their scattering of phonons. That scattering would lower the lattice's part, above all where the spins are disordered. In our test at 300 K, MnF₂, MnO and MnTe, and NiO and Fe₂O₃ with a U, came out at 0.7 to 1.4 times their measured conductivities, but Cr₂O₃ at 3.4 times.", "The strongest bonds set the cubic forces' share, which says little of a loosely held atom.", "The carriers' medians are weighted by the heat that each mode carries, and that of the free path needn't be the product of the other two. These medians follow whichever modes still carry the heat, so more scattering can raise them.", "Branches are counted from the lowest at each wavevector.", "The phonons' mesh has 405 wavevectors, and a listed mode's share of the heat is that of all its equivalent wavevectors together. The modes nearest Γ also stand for the longer waves that the mesh misses, so their shares, and those of the lowest frequencies, depend on the mesh.", "Tunnelling between branches is in the conductivity, and is left out of the shares of the heat and of the medians.", "The grains' walls are taken to scatter every phonon. The values by axis within one grain have the bulk crystal's tunnelling.", "An element's sites are numbered in the order in which the structure lists them.", "The heat capacity and the diffusivity too are the vibrations' alone.", "Wavevectors q are in the reciprocal axes of the conventional cell.", "The remaining notes are on the crystal's structure and ground state.", "r²SCAN can choose the wrong magnetic order, or give one to a crystal that really has none."], "caution": "The crystal's structure or ground state is in some doubt; see the notes after the results.", "structure": {"cell": {"a": 4.603, "c": 9.024}, "sites": [["Mg", "2a", 0, 0, 0], ["Ru", "4e", 0, 0, 0.3291], ["O", "4f", 0.3176, 0.3176, 0], ["O", "8j", 0.2986, 0.2986, 0.3253]], "relaxed_in": "r²SCAN", "starting_structure": "a calculated one from the Open Quantum Materials Database"}, "values": {"conductivity_W_per_m_K": 9.1, "conductivity_by_axis_W_per_m_K": {"a": 8.5, "b": 8.5, "c": 10}, "isotopically_pure_conductivity_W_per_m_K": 9.1, "conductivity_in_100_nm_grains_W_per_m_K": 6.3, "conductivity_by_axis_within_one_100_nm_grain_W_per_m_K": {"a": 6.3, "b": 6.3, "c": 6.5}, "frequency_below_which_heat_is_carried_in_100_nm_grains_cm-1": {"50%": 109, "90%": 302}, "percent_of_heat_by_the_lowest_three_branches_in_100_nm_grains": 63, "lattice_thermal_diffusivity_mm2_per_s": 2.5, "isochoric_heat_capacity_MJ_per_m3_K": 3.57, "heat_carriers": {"median_free_path_nm": 29, "median_speed_km_per_s": 3.9, "median_lifetime_ps": 7.1, "percent_of_heat_capacity_that_carries_half_the_heat": 0.94}, "frequency_below_which_heat_is_carried_cm-1": {"50%": 86, "90%": 244}, "percent_of_heat_by_frequency_cm-1": {"0 to 50": 21, "50 to 100": 36, "100 to 150": 24, "150 to 200": 7, "200 to 250": 3, "250 to 300": 3, "300 to 350": 2, "350 to 400": 1, "over 400": 4}, "percent_of_heat_by_branch": {"1": 34, "2": 20, "3": 19, "4": 4, "5": 5, "6": 2, "7 to 54": 16}, "modes_that_carry_the_most_heat": [{"branch": 1, "at": "q = (1/9, 0, 0)", "equivalent_wavevectors": 4, "frequency_cm-1": 32, "speed_km_per_s": 4.0, "lifetime_ps": 66, "percent_of_heat": 5.1}, {"branch": 3, "at": "q = (1/9, 0, 1/5)", "equivalent_wavevectors": 8, "frequency_cm-1": 81, "speed_km_per_s": 7.4, "lifetime_ps": 9.8, "percent_of_heat": 4.3}, {"branch": 3, "at": "q = (0, 0, 1/5)", "equivalent_wavevectors": 2, "frequency_cm-1": 63, "speed_km_per_s": 8.3, "lifetime_ps": 27, "percent_of_heat": 4.1}, {"branch": 1, "at": "q = (1/9, 0, 1/5)", "equivalent_wavevectors": 8, "frequency_cm-1": 44, "speed_km_per_s": 3.9, "lifetime_ps": 24, "percent_of_heat": 3.0}, {"branch": 2, "at": "q = (0, 0, 1/5)", "equivalent_wavevectors": 2, "frequency_cm-1": 30, "speed_km_per_s": 4.0, "lifetime_ps": 82, "percent_of_heat": 2.9}, {"branch": 1, "at": "q = (0, 0, 1/5)", "equivalent_wavevectors": 2, "frequency_cm-1": 30, "speed_km_per_s": 4.0, "lifetime_ps": 82, "percent_of_heat": 2.9}, {"branch": 1, "at": "q = (1/9, 1/9, 1/5)", "equivalent_wavevectors": 8, "frequency_cm-1": 42, "speed_km_per_s": 3.6, "lifetime_ps": 28, "percent_of_heat": 2.6}, {"branch": 3, "at": "q = (1/9, 0, 0)", "equivalent_wavevectors": 4, "frequency_cm-1": 52, "speed_km_per_s": 6.4, "lifetime_ps": 13, "percent_of_heat": 2.6}], "heat_capacity_weighted_anharmonic_linewidth_percent_of_frequency": 2.5, "cubic_forces_at_classical_thermal_displacements_percent_of_harmonic": 21, "four_phonon_percent_of_heat_carrying_phonons_scattering": 6, "tunnelling_percent_of_conductivity": 6}, "ground_state": {"method": "r²SCAN", "program": "dft", "energy_above_hull_meV_per_atom": 0, "magnetic_order": "antiferromagnetic"}, "notes_on_the_results": {"notes": ["The conductivity would be 6% higher without four-phonon scattering, and unchanged in the relaxation-time approximation.", "Our own correction for the longest sound waves, which phono3py's mesh samples poorly, gives 13% of the conductivity.", "Tunnelling isn't calculated again for the mean values without four-phonon scattering, with one isotope of each element and in grains, but is held at 0.53 W/(m K).", "By the fitted force constants, the lowest optical mode at Γ is 112 cm⁻¹, moving the atoms mostly perpendicular to c, with 83% of its kinetic energy on Ru and 17% on O (16% on O2); and the lowest mode of the waves that double the cell, at Z, is 70 cm⁻¹, moving the atoms mostly perpendicular to c, with 66% of its kinetic energy on Ru and 27% on O (20% on O2).", "A separate calculation of its harmonic spectrum, by frozen waves, found no imaginary mode at its own wavevectors.", "The remaining notes are on the crystal's structure and ground state.", "Without a U, the gap in r²SCAN of a compound with moments on an open d shell can be several times too narrow.", "The ground state leaves out spin–orbit coupling, which is strong on Ru, and can change or remove the moments, and with them the order and any gap."]}, "run_times": {"this_property": ["Drawing of randomly displaced supercells: 2 s on 4 vCPUs (Intel Xeon).", "r²SCAN single point, 70 runs (spin-polarised): from 45 s (54 atoms, 36 k-points) to 5.1 min (90 atoms, 4×4×4 k-mesh) on 16 vCPUs, summing to 2.1 h.", "phono3py and FourPhonon, phonon Boltzmann transport with three-phonon scattering and randomly sampled four-phonon processes, after a fit of force constants to given forces (18 atoms, 405 three-phonon q-points): 2.6 min on 16 vCPUs (AMD EPYC).", "Together these used 34 vCPU-hours."]}}